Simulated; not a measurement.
{"formula": "Rb2NaLiS2", "space_group": "Ibam", "property": "effective masses", "method": {"name": "r²SCAN+rVV10 without spin–orbit coupling or phonons, as the bare bands' conductivity masses, averaged over each edge's carriers at 300 K", "program": "The DFT code and BoltzTraP2 26.3.1", "known_error": "In our tests against HSE06 with spin–orbit coupling, r²SCAN's mean masses were 8% off for the electrons of 12 semiconductors and 13% off for the holes of nine, which were mostly too light."}, "notes": ["A carrier's mass is the harmonic mean over directions.", "The distance to the next band is the least at one k-point, among the states within 0.1 eV of the edge.", "Coordinates of k are in the reciprocal axes of the conventional cell.", "The remaining notes are on the crystal's structure and ground state.", "The gap in r²SCAN+rVV10 is typically 20 to 30% too narrow, by our tests."], "values": {"electron_mass_mₑ": 0.33, "electron_masses_by_direction_mₑ": {"along b": 0.31, "along a": 0.33, "along c": 0.35}, "electron_density_of_states_mass_mₑ": 0.32, "effective_density_of_conduction_states_at_300_K_per_cm3": 4.6e+18, "conduction_bottom_at": "Γ", "distance_to_the_next_conduction_band_eV": 0.61, "hole_mass_mₑ": 2.1, "hole_masses_by_direction_mₑ": {"along c": 1.5, "along a": 1.6, "along b": 7.4}, "hole_density_of_states_mass_mₑ": 3.2, "effective_density_of_valence_states_at_300_K_per_cm3": 1.4e+20, "valence_top_at": "zone-boundary point k = (0, 1, 0)", "distance_to_the_next_valence_band_eV": 0.0}, "structure": {"cell": {"a": 6.465, "b": 14.574, "c": 6.41}, "sites": [["Rb", "8j", 0.2501, 0.3269, 0], ["Na", "4a", 0, 0, 0.25], ["Li", "4b", 0.5, 0, 0.25], ["S", "8j", 0.2288, 0.5952, 0]], "relaxed_in": "r²SCAN+rVV10", "starting_structure": "a calculated one from the Alexandria database"}, "ground_state": {"method": "r²SCAN+rVV10", "program": "dft", "energy_above_hull_meV_per_atom": 11, "magnetic_order": "none"}, "run_times": {"this_property": ["r²SCAN+rVV10 single point with band energies, 6 runs (12 atoms, 32 k-points): from 9 s (bands at 47 k-points) to 20 s (bands at 258 k-points) on 16 vCPUs (Intel Xeon), summing to 93 s.", "BoltzTraP2, band interpolation and Boltzmann transport (12 atoms, 7 bands, 546 irreducible k-points): 19 s on 4 vCPUs (AMD EPYC).", "Together these used 26 vCPU-minutes."]}}